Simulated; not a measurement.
{"formula": "Cu7Zn4Ge", "space_group": "P-1", "property": "plasma frequency and Fermi velocity", "method": {"name": "r²SCAN", "program": "The DFT code and BoltzTraP2 26.3.1", "known_error": "In our tests on 28 metals, its plasma frequencies missed the measured ones by 13% in the median and were mostly too high, most of all in the magnets Fe and FeSn, at 1.7 and 2.6 times the measured."}, "notes": ["The sums over the Fermi surface are at 300 K, without spin–orbit coupling. The plasma frequency is Drude's, unscreened. All electrons are taken to have one mean free path λ, which isn't calculated. Correlations that make electrons heavier are left out."], "caution": "Some of these results are doubtful; see the notes after them.", "structure": {"cell": {"a": 4.558, "b": 5.137, "c": 6.876, "alpha": 76.29, "beta": 72.76, "gamma": 88.92}, "sites": [["Cu", "1a", 0, 0, 0], ["Cu", "2i", 0.1647, 0.4173, 0.3349], ["Cu", "2i", 0.3315, 0.8306, 0.6709], ["Cu", "2i", 0.4981, 0.2488, 0.9984], ["Zn", "2i", 0.1729, 0.9216, 0.333], ["Zn", "2i", 0.3364, 0.329, 0.662], ["Ge", "1c", 0, 0.5, 0]], "relaxed_in": "r²SCAN", "starting_structure": "a calculated one from the Alexandria database"}, "values": {"plasma_frequency_eV": 7.34, "rms_fermi_velocity_1e5_m_per_s": 10.3, "resistivity_times_mean_free_path_1e-16_ohm_m2": 9.78, "lowest_plasma_frequency_eV": 6.76, "highest_plasma_frequency_eV": 7.92, "resistivity_times_mean_free_path_along_best_axis_1e-16_ohm_m2": 8.67, "resistivity_times_mean_free_path_along_worst_axis_1e-16_ohm_m2": 11.2}, "ground_state": {"method": "r²SCAN", "program": "dft", "energy_above_hull_meV_per_atom": 39, "magnetic_order": "none"}, "notes_on_the_results": {"notes": ["The plasma frequency is 7.92 eV at 8° from [01−1], 7.29 at 7° from [1−1−1] and 6.76 at 15° from a, with a root mean square of 7.34. On their own k-mesh, these sums have 0.24 states per eV and atom at the Fermi level.", "The resistivity times λ is 8.67 × 10⁻¹⁶ Ω m² at 14° from [01−1], 9.82 at 6° from [1−1−1] and 11.2 at 18° from a, with a harmonic mean of 9.78.", "A check of the slopes at some points suggests that the interpolation makes the plasma frequency about 4% too low."]}, "run_times": {"this_property": ["r²SCAN single point with band energies, 34 runs (12 atoms, 320 k-points): from 22 s (bands at 320 k-points) to 39 s (bands at 838 k-points) on 16 vCPUs, summing to 17 min.", "BoltzTraP2, band interpolation and Boltzmann transport, 3 runs (12 atoms, 6 bands): from 12 s (272 irreducible k-points) to 22 s (2,042 irreducible k-points) on 4 vCPUs (AMD EPYC), summing to 47 s.", "BoltzTraP2, band interpolation and Boltzmann transport, 2 runs (12 atoms, 6 bands): 66 s (5,866 irreducible k-points) and 14 min (16,634 irreducible k-points) on 32 vCPUs.", "Together these used 12 vCPU-hours."]}}